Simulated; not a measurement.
{"formula": "HgSnGeO5", "space_group": "C2/c", "property": "electric field gradients and quadrupole couplings", "method": {"name": "r²SCAN", "program": "dft", "known_error": "These runs use's own PAW data, which differ from the ground state's."}, "notes": ["The gradients are for atoms at rest. Vzz is the tensor's principal value of largest size. A coupling is the size of eQVzz/h, for the isotope's tabulated quadrupole moment Q (Stone, IAEA, INDC(NDS)-0833, 2021). A site's number counts its element's sites in the structure's order.", "Spin–orbit coupling is left out, which can move the gradients at and beside Hg and Sn. In our tests it moved some heavy elements' by next to nothing, and Bi's in Bi₂Se₃ by over half.", "We haven't compared a gradient at Hg with measurement, so the known error doesn't cover it.", "The remaining notes are on the crystal's structure and ground state.", "The gap of an oxide of Zn, Cd, In or tetravalent Sn in r²SCAN is often half the real one."], "caution": "Some of these results are doubtful; see the notes after them.", "structure": {"cell": {"a": 7.115, "b": 8.881, "c": 7.522, "beta": 115.77}, "sites": [["Hg", "4e", 0, 0.3274, 0.25], ["Sn", "4a", 0, 0, 0], ["Ge", "4e", 0, 0.6762, 0.25], ["O", "4e", 0, 0.0856, 0.25], ["O", "8f", 0.0923, 0.2127, 0.6135], ["O", "8f", 0.185, 0.4538, 0.9059]], "relaxed_in": "r²SCAN", "starting_structure": "a calculated one from the Alexandria database"}, "values": {"sites": {"Hg": {"Vzz_1e21_V_per_m2": 34.8, "asymmetry": 0.98, "isotope": "201Hg", "quadrupole_coupling_size_MHz": 325, "highest_NQR_line_MHz": 187}, "Sn": {"Vzz_1e21_V_per_m2": -6.73, "asymmetry": 0.46}, "Ge": {"Vzz_1e21_V_per_m2": 3.56, "asymmetry": 0.66, "isotope": "73Ge", "quadrupole_coupling_size_MHz": 16.9, "highest_NQR_line_MHz": 2.71}, "O1": {"Vzz_1e21_V_per_m2": -12.1, "asymmetry": 0.05, "isotope": "17O", "quadrupole_coupling_size_MHz": 7.51, "highest_NQR_line_MHz": 2.25}, "O2": {"Vzz_1e21_V_per_m2": 9.18, "asymmetry": 0.4, "isotope": "17O", "quadrupole_coupling_size_MHz": 5.68, "highest_NQR_line_MHz": 1.66}, "O3": {"Vzz_1e21_V_per_m2": 8.33, "asymmetry": 0.97, "isotope": "17O", "quadrupole_coupling_size_MHz": 5.16, "highest_NQR_line_MHz": 1.37}}}, "ground_state": {"method": "r²SCAN", "program": "dft", "energy_above_hull_meV_per_atom": 14, "magnetic_order": "none"}, "notes_on_the_results": {"notes": ["Where the asymmetry is near 1, Vzz's sign and axis say little."]}, "run_times": {"this_property": ["r²SCAN single point with electric field gradients (16 atoms, 175 k-points): 55 s on 4 vCPUs (Intel Xeon)."]}}